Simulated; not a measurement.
{"material": "amorphous Y₀.₈Ta₀.₂O₁.₇ on SiGe₃", "family": "amorphous insulators on silicon, germanium and other cubic channels", "design": {"channel": "SiGe3", "host": "Y", "guest": "Ta", "share": 0.2, "nitrogen": 0}, "what": "one cell of amorphous Y₀.₈Ta₀.₂O₁.₇", "formula": "Ta7Y29O61", "method": "Quenched from the melt with the learned potential PET-MAD, which also gave the vibrations, and relaxed with its cell in r²SCAN (our DFT code). The gap with vibrations is from one snapshot, so its difference from the gap at rest is noisy. A gap is at Γ. It passes over one filled level for every 20 anions, and up to as many empty ones that are spread over fewer than ten atoms. The optical permittivity is from r²SCAN in VASP.", "check_against_measurements": {"summary": "This method failed its check, against internal photoemission from one group on 12 channels and photoemission from seven groups on silicon. Between channels, a change in the insulator's conduction edge over the channel's valence edge was 0.68 eV off (root mean square), where 0.5 was allowed and predicting no change gives 0.70. A change of insulator was 0.69 eV off for electrons, against 0.64, and 0.87 for holes, against 0.92. Without silica, both were about twice as far off as predicting no change. Against internal photoemission, the conduction edges of insulators other than silica lay 0.5 eV too low on silicon, on average, and 0.5 eV too high on germanium. Barriers for holes were 0.7 eV too high on average, and Al₂O₃'s and HfO₂'s on silicon 0.9 to 2.3 eV too high. Nine of the alloy channels weren't compared, SiGe among them. The channel's gap, which the barrier for electrons subtracts, is unchecked, as are the density, the permittivity and the bonds.", "properties": {}}, "caveats": ["By our own rule, a cell is partly crystallised if its cations' strongest Bragg peak is over half a perfect crystal's. Glassy ones have 0.15 to 0.4 of it, and some lie between.", "The hybrid's gaps of these glasses can miss those of real films by about 2 eV either way. Silica's is 9.9 eV against a measured 8.9 (Afanas'ev and Stesmans, 2000)."], "quench_ps": 13.8, "partly_crystallised": false, "density_g_cm3": 5.582, "optical_permittivity_zz": 3.823, "gap_ev": {"r2scan": 4.139, "hse06": 5.178, "dielectric_dependent_pbe0": 6.034, "dielectric_dependent_pbe0_with_vibrations": 5.945}, "cations": {"Ta": {"anions_around": 5.714, "median_bond_angstrom": 1.976}, "Y": {"anions_around": 6.345, "median_bond_angstrom": 2.303}}, "largest_force_left_ev_angstrom": 0.044, "structure_from_learned_potential": {"lattice_angstrom": [[11.276, 0.0, 0.0], [0.0, 11.276, 0.0], [0.0, 0.0, 11.276]], "sites_fractional": [["O", 0.846, 0.0353, 0.8085], ["Y", 0.8841, 0.1866, 0.2872], ["Ta", 0.9648, 0.6506, 0.4913], ["Ta", 0.0967, 0.223, 0.5184], ["O", 0.2128, 0.7578, 0.2175], ["O", 0.1177, 0.0517, 0.8381], ["O", 0.9065, 0.5527, 0.3657], ["Y", 0.9966, 0.1894, 0.787], ["O", 0.8462, 0.7474, 0.5603], ["Y", 0.1614, 0.4821, 0.6281], ["O", 0.407, 0.7483, 0.7983], ["Y", 0.3007, 0.0723, 0.3618], ["Y", 0.7346, 0.6502, 0.7149], ["O", 0.5473, 0.151, 0.5695], ["O", 0.0316, 0.0884, 0.6079], ["O", 0.4634, 0.9859, 0.7382], ["O", 0.2652, 0.1425, 0.5645], ["Y", 0.4796, 0.329, 0.1699], ["O", 0.9001, 0.0147, 0.0298], ["O", 0.1291, 0.6558, 0.5402], ["O", 0.2077, 0.023, 0.1789], ["Ta", 0.8838, 0.6426, 0.9713], ["O", 0.3814, 0.0027, 0.0143], ["Y", 0.6714, 0.03, 0.6921], ["O", 0.5897, 0.8709, 0.5233], ["Y", 0.5413, 0.8089, 0.3345], ["Y", 0.2185, 0.7197, 0.8761], ["O", 0.1194, 0.8223, 0.7579], ["O", 0.0223, 0.756, 0.3604], ["Y", 0.8101, 0.4081, 0.4938], ["O", 0.389, 0.9108, 0.2699], ["O", 0.8364, 0.2582, 0.8813], ["O", 0.3373, 0.8498, 0.5761], ["O", 0.2426, 0.5318, 0.814], ["Y", 0.7311, 0.577, 0.2455], ["Y", 0.5686, 0.5967, 0.0229], ["O", 0.6332, 0.8354, 0.7555], ["O", 0.7147, 0.2571, 0.367], ["O", 0.7817, 0.2039, 0.0995], ["Y", 0.4338, 0.5353, 0.7517], ["O", 0.8902, 0.5401, 0.1213], ["O", 0.0926, 0.3077, 0.6718], ["O", 0.9525, 0.7929, 0.1115], ["Y", 0.3511, 0.6038, 0.1963], ["Y", 0.0602, 0.9168, 0.2492], ["Y", 0.2357, 0.7665, 0.4273], ["Y", 0.0417, 0.6343, 0.1935], ["O", 0.0749, 0.2856, 0.9569], ["O", 0.0549, 0.6383, 0.9719], ["Y", 0.4107, 0.1934, 0.7144], ["O", 0.3499, 0.4814, 0.5905], ["O", 0.7531, 0.0664, 0.5201], ["O", 0.1579, 0.378, 0.4596], ["O", 0.1805, 0.5075, 0.1559], ["O", 0.168, 0.942, 0.4272], ["Y", 0.9926, 0.9029, 0.8917], ["Y", 0.1799, 0.9712, 0.6463], ["Y", 0.7828, 0.8826, 0.1402], ["O", 0.6098, 0.5632, 0.8403], ["O", 0.9924, 0.3157, 0.206], ["O", 0.8371, 0.5053, 0.8933], ["O", 0.4041, 0.7624, 0.0435], ["O", 0.4044, 0.4897, 0.0368], ["Ta", 0.6148, 0.134, 0.4156], ["Y", 0.2385, 0.4024, 0.9668], ["Y", 0.908, 0.3565, 0.0389], ["O", 0.9379, 0.26, 0.4649], ["O", 0.3088, 0.2413, 0.8719], ["O", 0.6645, 0.975, 0.0094], ["O", 0.8656, 0.7493, 0.8413], ["O", 0.736, 0.7054, 0.0489], ["O", 0.5012, 0.355, 0.7522], ["O", 0.2925, 0.2696, 0.1233], ["O", 0.3897, 0.4363, 0.2954], ["O", 0.4749, 0.1805, 0.3258], ["O", 0.3978, 0.6757, 0.3859], ["Y", 0.1757, 0.3462, 0.2662], ["Ta", 0.7683, 0.1069, 0.9572], ["Ta", 0.3066, 0.8878, 0.1154], ["Y", 0.5101, 0.9, 0.9109], ["O", 0.1327, 0.1699, 0.3544], ["O", 0.6631, 0.4996, 0.4058], ["O", 0.7295, 0.4539, 0.6571], ["O", 0.6349, 0.1513, 0.8446], ["O", 0.639, 0.4414, 0.1125], ["O", 0.9521, 0.5205, 0.5951], ["Y", 0.7942, 0.9004, 0.4389], ["Ta", 0.4857, 0.815, 0.6493], ["O", 0.8916, 0.9893, 0.2914], ["Y", 0.6796, 0.3711, 0.8168], ["O", 0.7362, 0.7734, 0.3027], ["Y", 0.218, 0.1269, 0.9939], ["Y", 0.4772, 0.515, 0.4549], ["O", 0.547, 0.6547, 0.2108], ["O", 0.5357, 0.6534, 0.6159], ["O", 0.175, 0.8704, 0.0057], ["O", 0.6429, 0.9943, 0.3221]]}, "structure_after_r2scan": {"lattice_angstrom": [[11.285, -0.099, -0.127], [-0.099, 11.301, -0.199], [-0.127, -0.199, 11.251]], "sites_fractional": [["O", 0.8487, 0.03, 0.8053], ["Y", 0.8933, 0.1868, 0.286], ["Ta", 0.9684, 0.6531, 0.4986], ["Ta", 0.0953, 0.2221, 0.5157], ["O", 0.2058, 0.7591, 0.2176], ["O", 0.1149, 0.0503, 0.8303], ["O", 0.902, 0.5564, 0.3703], ["Y", 0.995, 0.1878, 0.7818], ["O", 0.8535, 0.7544, 0.5682], ["Y", 0.1655, 0.4803, 0.6262], ["O", 0.4027, 0.752, 0.7954], ["Y", 0.2998, 0.0737, 0.3611], ["Y", 0.725, 0.6686, 0.7108], ["O", 0.5532, 0.1589, 0.5679], ["O", 0.0327, 0.0858, 0.5999], ["O", 0.4519, 0.9946, 0.7269], ["O", 0.2645, 0.1465, 0.5593], ["Y", 0.4792, 0.3348, 0.165], ["O", 0.9043, 0.0013, 0.0288], ["O", 0.1373, 0.6485, 0.5333], ["O", 0.208, 0.0215, 0.1815], ["Ta", 0.8865, 0.6408, 0.9769], ["O", 0.3805, 0.9993, 0.0219], ["Y", 0.6676, 0.0291, 0.68], ["O", 0.5917, 0.8765, 0.5351], ["Y", 0.5418, 0.8108, 0.3432], ["Y", 0.2192, 0.7194, 0.878], ["O", 0.1217, 0.8196, 0.7512], ["O", 0.0206, 0.7601, 0.3698], ["Y", 0.8075, 0.4138, 0.4888], ["O", 0.3887, 0.9081, 0.2717], ["O", 0.8269, 0.2506, 0.8754], ["O", 0.3342, 0.8512, 0.573], ["O", 0.2489, 0.5302, 0.8133], ["Y", 0.7276, 0.5792, 0.2428], ["Y", 0.5611, 0.6038, 0.0221], ["O", 0.6266, 0.8464, 0.7628], ["O", 0.7204, 0.2552, 0.3609], ["O", 0.7962, 0.2009, 0.0975], ["Y", 0.4385, 0.5365, 0.7521], ["O", 0.8885, 0.5368, 0.1238], ["O", 0.095, 0.3081, 0.6729], ["O", 0.9502, 0.7803, 0.1224], ["Y", 0.3463, 0.6042, 0.1951], ["Y", 0.0601, 0.9143, 0.2469], ["Y", 0.2337, 0.7679, 0.4234], ["Y", 0.0384, 0.6277, 0.2056], ["O", 0.0735, 0.2789, 0.9543], ["O", 0.0553, 0.6392, 0.9715], ["Y", 0.4083, 0.2047, 0.7042], ["O", 0.3591, 0.46, 0.594], ["O", 0.7572, 0.0721, 0.5186], ["O", 0.1618, 0.3741, 0.4586], ["O", 0.1767, 0.5041, 0.1579], ["O", 0.1709, 0.9444, 0.4255], ["Y", 0.9926, 0.9001, 0.8793], ["Y", 0.1828, 0.9737, 0.6455], ["Y", 0.7826, 0.8754, 0.1464], ["O", 0.617, 0.5749, 0.8406], ["O", 0.9953, 0.3208, 0.2085], ["O", 0.8475, 0.4968, 0.8977], ["O", 0.3763, 0.7458, 0.0424], ["O", 0.4033, 0.4838, 0.0394], ["Ta", 0.6187, 0.1362, 0.4119], ["Y", 0.2409, 0.3945, 0.9597], ["Y", 0.9118, 0.3544, 0.0378], ["O", 0.9374, 0.2653, 0.468], ["O", 0.307, 0.2314, 0.8664], ["O", 0.6706, 0.9766, 0.0286], ["O", 0.8598, 0.7451, 0.8481], ["O", 0.7364, 0.6984, 0.0555], ["O", 0.5073, 0.3574, 0.7733], ["O", 0.2922, 0.2671, 0.117], ["O", 0.3862, 0.4364, 0.2928], ["O", 0.4763, 0.1811, 0.3259], ["O", 0.3952, 0.6739, 0.3855], ["Y", 0.1811, 0.3438, 0.2641], ["Ta", 0.777, 0.0959, 0.9587], ["Ta", 0.3036, 0.8834, 0.1165], ["Y", 0.5212, 0.9468, 0.9064], ["O", 0.1239, 0.1668, 0.35], ["O", 0.6564, 0.4973, 0.3978], ["O", 0.7258, 0.4676, 0.6508], ["O", 0.6271, 0.1121, 0.8583], ["O", 0.6347, 0.4476, 0.1076], ["O", 0.957, 0.522, 0.5956], ["Y", 0.8067, 0.9042, 0.4422], ["Ta", 0.4767, 0.8195, 0.6557], ["O", 0.893, 0.988, 0.2918], ["Y", 0.6913, 0.3891, 0.8143], ["O", 0.7356, 0.7743, 0.3111], ["Y", 0.2182, 0.1189, 0.9919], ["Y", 0.4751, 0.5155, 0.4552], ["O", 0.5435, 0.6633, 0.2081], ["O", 0.5303, 0.6576, 0.6152], ["O", 0.1686, 0.876, 0.0033], ["O", 0.6416, 0.9915, 0.3245]]}, "run_times": ["r²SCAN and HSE06 on the channel's crystal in our DFT code (8 atoms): 227 s on 16 vCPUs (AMD EPYC).", "melt, quench and vibrations of the glass with PET-MAD, 6 runs (97 atoms): 1,615 to 3,636 s each on 4 vCPUs (AMD EPYC).", "r²SCAN relaxation of the glass in our DFT code, 6 runs (97 atoms): 122 to 611 s each on 16 vCPUs (AMD EPYC, Intel Xeon).", "levels of the glass in our DFT code, once with HSE06 and twice with dielectric-dependent PBE0, 6 runs (97 atoms): 213 to 469 s each on 16 vCPUs (AMD EPYC, Intel Xeon).", "melt and quench of the insulator on the channel with PET-MAD, 10 runs (223 atoms): 535 to 1,712 s each on 16 vCPUs (AMD EPYC, Intel Xeon).", "r²SCAN relaxation of the stack in our DFT code, 10 runs (223 atoms): 202 to 506 s each on 16 vCPUs (AMD EPYC, Intel Xeon)."]}